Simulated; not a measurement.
{"formula": "Hf2Rh3In2", "space_group": "R-3m", "property": "Bader charges", "method": {"name": "r²SCAN, with Bader's analysis of the density", "program": "our DFT code", "known_error": "In our tests on over 100 crystals, our DFT code's and VASP's mean charges of an element differed by 0.01 e in the median, and by about 0.3 e at most, in perchlorates, where our DFT code's match a calculation with all the electrons."}, "notes": ["Sites are numbered by element in the order of the structure's list, and are given only where an element's atoms differ by 0.05 e or more.", "A Bader charge is not an oxidation state: in a salt it's usually smaller, and in an alloy it also counts how the atoms share the space.", "Our own script averages the atoms' charges, and gives any maximum of the density on a bond between two like atoms of a non-metal or metalloid to those atoms.", "Electrons between the atoms, as in an electride, count as an atom's unless the density has a maximum there.", "The values leave out spin–orbit coupling."], "values": {"mean_charges_e": {"Hf": 1.69, "Rh": -1.31, "In": 0.28}, "charges_of_unlike_sites_e": {"Rh1": -1.06, "Rh2": -1.44}, "mean_basin_volumes_Å3": {"Hf": 13.6, "Rh": 20.6, "In": 20.3}}, "structure": {"cell": {"a": 4.56, "c": 21.635}, "sites": [["Hf", "6c", 0, 0, 0.381], ["Rh", "3a", 0, 0, 0], ["Rh", "6c", 0, 0, 0.2579], ["In", "6c", 0, 0, 0.1299]], "relaxed_in": "r²SCAN", "starting_structure": "a calculated one from the Alexandria database"}, "ground_state": {"method": "r²SCAN", "program": "our DFT code", "energy_above_hull_meV_per_atom": 0, "magnetic_order": "none"}, "run_times": {"this_property": ["Our DFT code, r²SCAN single point with Bader charges (7 atoms, 864 k-points): 23 s on 4 vCPUs (AMD EPYC)."]}}